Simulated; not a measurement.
{"formula": "MnNi12Ga3", "space_group": "P4/mmm", "property": "electric field gradients and quadrupole couplings", "method": {"name": "r²SCAN", "program": "our DFT code", "known_error": "In our tests on 74 crystals, none a known magnet or with a U, 83 quadrupole couplings lay typically 10% from the measured ones, but small ones can be far off, and in four salts with nearly degenerate d orbitals Fe's Mössbauer splittings were mostly 1.6 to 3 times too large."}, "notes": ["The gradients are for atoms at rest. Vzz is the tensor's principal value of largest size. A coupling is the size of eQVzz/h, for the isotope's tabulated quadrupole moment Q (Stone, IAEA, INDC(NDS)-0833, 2021). A site's number counts its element's sites in the structure's order.", "The gradients are those of the magnetic state, whose order, uneven filling of the orbitals or slight distortion can give a site a gradient or an asymmetry that the structure's symmetry forbids. Where it makes a site's atoms differ, the largest is given. An NQR line leaves out the hyperfine field of that order, which would split it.", "The remaining notes are on the crystal's structure and ground state.", "r²SCAN can give a metal moments that are too large, or that the real one lacks, and can choose the wrong order."], "caution": "Some of these results are doubtful; see the notes after them.", "values": {"sites": {"Mn": {"Vzz_1e21_V_per_m2": 0.06, "asymmetry": 0.0, "isotope": "55Mn", "quadrupole_coupling_size_MHz": 0.447, "highest_NQR_line_MHz": 0.134}, "Ni1": {"Vzz_1e21_V_per_m2": 0.94, "asymmetry": 0.0, "isotope": "61Ni", "quadrupole_coupling_size_MHz": 3.67, "highest_NQR_line_MHz": 1.84}, "Ni2": {"Vzz_1e21_V_per_m2": -1.74, "asymmetry": 0.0, "isotope": "61Ni", "quadrupole_coupling_size_MHz": 6.81, "highest_NQR_line_MHz": 3.41}, "Ni3": {"Vzz_1e21_V_per_m2": -1.29, "asymmetry": 0.0, "isotope": "61Ni", "quadrupole_coupling_size_MHz": 5.04, "highest_NQR_line_MHz": 2.52}, "Ni4": {"Vzz_1e21_V_per_m2": 0.08, "asymmetry": 0.41, "isotope": "61Ni", "quadrupole_coupling_size_MHz": 0.302, "highest_NQR_line_MHz": 0.155}, "Ni5": {"Vzz_1e21_V_per_m2": -1.91, "asymmetry": 0.02, "isotope": "61Ni", "quadrupole_coupling_size_MHz": 7.48, "highest_NQR_line_MHz": 3.74}, "Ga1": {"Vzz_1e21_V_per_m2": -0.03}, "Ga2": {"Vzz_1e21_V_per_m2": -0.04}}}, "structure": {"cell": {"a": 3.547, "c": 14.122}, "sites": [["Mn", "1a", 0, 0, 0], ["Ni", "1c", 0.5, 0.5, 0], ["Ni", "1d", 0.5, 0.5, 0.5], ["Ni", "2h", 0.5, 0.5, 0.2505], ["Ni", "4i", 0, 0.5, 0.1255], ["Ni", "4i", 0, 0.5, 0.3748], ["Ga", "1b", 0, 0, 0.5], ["Ga", "2g", 0, 0, 0.2503]], "relaxed_in": "r²SCAN", "starting_structure": "a calculated one from the Alexandria database"}, "ground_state": {"method": "r²SCAN", "program": "our DFT code", "energy_above_hull_meV_per_atom": 5, "magnetic_order": "ferromagnetic"}, "notes_on_the_results": {"notes": ["At Ga1, a coarser mesh of k-points changes the gradient by 65%.", "At Ga2, a coarser mesh of k-points changes the gradient by 30%.", "By Löwdin's projections, Ga1's p orbital along the axis of Vzz holds 0.87 electrons, and the two across it 0.87 each on average; Ga2's p orbital along the axis of Vzz holds 0.91 electrons, and the two across it 0.88 each on average. These counts move charge from anions to cations, so they compare only between sites with like neighbours, and to about 0.03 electron. In our tests an imbalance of under 0.2 electron followed the gradient poorly.", "The gradient at Ni1, Ni2, Ni3, Ni4 and Ni5 is less sure than the known error says. In our repeats of gradients over 0.3 × 10²¹ V/m² that passed our other checks, our DFT code's and VASP's sizes differed by over a quarter at 17 of 48 sites of Ni and 12 of 44 of Ir, against 4% of all others.", "At Mn, Ni1, Ni2, Ni3, Ni4 and Ni5, a coarser mesh of k-points may change the gradient by up to a quarter, or by 0.04 × 10²¹ V/m² where it is small.", "At Ga1 the asymmetry comes out as 0.00, with Vzz along c, and 69Ga's coupling and highest NQR line as 0.108 and 0.054 MHz. Only Vzz is given as a value, and it shows only that the gradient is near zero, since in a metal so small a one may be mostly the k-mesh's noise.", "At Ga2 the asymmetry comes out as 0.00, with Vzz along c, and 69Ga's coupling and highest NQR line as 0.151 and 0.075 MHz. Only Vzz is given as a value, and it shows only that the gradient is near zero, since in a metal so small a one may be mostly the k-mesh's noise."]}, "run_times": {"this_property": ["Our DFT code, r²SCAN single point with electric field gradients, 2 runs (16 atoms, spin-polarised): 66 s (484 k-points) and 76 s (1,014 k-points) on 16 vCPUs.", "Our DFT code, r²SCAN single point (16 atoms, 1,176 k-points, spin-polarised): 98 s on 16 vCPUs (AMD EPYC).", "Together these used 64 vCPU-minutes."]}}